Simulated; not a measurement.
{"formula": "PmMo3(BO3)4", "space_group": "R32", "property": "effective masses", "method": {"name": "r²SCAN+U without spin–orbit coupling or phonons, as the bare bands' conductivity masses, averaged over each edge's carriers at 300 K", "program": "Our DFT code and BoltzTraP2 26.3.1"}, "notes": ["A carrier's mass is the harmonic mean over directions.", "The distance to the next band is the least at one k-point, among the states within 0.1 eV of the edge.", "The masses are averaged over magnetic domains.", "Real 4f levels, which are left out, can lie within the gap, and then take the place of a band edge.", "The moments are held in their order, which a real crystal may have lost at 300 K. Another order, even of nearly the same energy, can halve or double a heavy mass.", "These masses can depend strongly on the U, and with the same U two codes differed by a quarter in one of our tests. Real carriers in such a crystal may hop as small polarons, which are left out.", "The remaining notes are on the crystal's structure and ground state.", "Pm is calculated as trivalent, with its 4f electrons held in the core, so their moment and levels are left out. Its PAW file is pslibrary's, regenerated with an added f projector that was set by agreement with VASP.", "The gap in r²SCAN+U may be too narrow, but a U on Mo or W can also open a gap in a crystal that is really a metal.", "r²SCAN+U can choose the wrong magnetic order, or give one to a crystal that really has none."], "caution": "Some of these results are doubtful; see the notes after them.", "values": {"electron_mass_mₑ": 13, "electron_masses_by_direction_mₑ": {"in the ab plane": 13, "along c": 13}, "electron_density_of_states_mass_mₑ": 15, "effective_density_of_conduction_states_at_300_K_per_cm3": 1.5e+21, "distance_to_the_next_conduction_band_of_its_spin_eV": 0.0, "hole_mass_mₑ": 11, "hole_masses_by_direction_mₑ": {"in the ab plane": 9.3, "along c": 17}, "hole_density_of_states_mass_mₑ": 9.4, "effective_density_of_valence_states_at_300_K_per_cm3": 7.2e+20, "distance_to_the_next_valence_band_of_its_spin_eV": 0.0}, "structure": {"cell": {"a": 9.822, "c": 8.009}, "sites": [["Pm", "3a", 0, 0, 0], ["Mo", "9d", 0.5509, 0, 0], ["B", "3b", 0, 0, 0.5], ["B", "9e", 0.4467, 0, 0.5], ["O", "9e", 0.5874, 0, 0.5], ["O", "9e", 0.8605, 0, 0.5], ["O", "18f", 0.0212, 0.2113, 0.1748]], "relaxed_in": "r²SCAN+U (U = 2.7 eV on Mo)", "starting_structure": "a calculated one from the Alexandria database"}, "ground_state": {"method": "r²SCAN+U", "program": "our DFT code", "energy_above_hull_meV_per_atom": 32, "magnetic_order_without_4f_moments": "antiferromagnetic"}, "notes_on_the_results": {"notes": ["The magnetic cell is twice as large as the crystal's primitive cell. That folds the bands, so the next band can be the same one, brought from another wavevector.", "The remaining notes are on the crystal's structure and ground state.", "A U works against bonds between atoms of Mo or W, and favours moments in their place. In this crystal, atoms of Mo or W have moments, and their polyhedra share edges or faces. Not all such neighbours really bond. But if these do, their moments, their couplings and the gap may be false, and a form with shorter bonds may be more stable. An oxide may also seem much more stable than it is: of 36 with such moments, the U lowered the energy above the hull in 28, and by over 100 meV per atom in 11."], "on_the_method": {"known_error": "We have no test on magnets or on bands as narrow as its electrons' and holes', whose masses depend strongly on the functional and the U, and whose real carriers often hop as small polarons."}}, "run_times": {"this_property": ["Our DFT code, r²SCAN+U single point with band energies, 6 runs (40 atoms, 108 k-points, spin-polarised): from 27 s (bands at 1 k-point) to 8.0 min (bands at 284 k-points) on 16 vCPUs, summing to 18 min.", "BoltzTraP2, band interpolation and Boltzmann transport (40 atoms, 36 bands, 371 irreducible k-points): 8 s on 4 vCPUs (AMD EPYC).", "Together these used 4.7 vCPU-hours."]}}